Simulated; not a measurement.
{"subject": "2H-WSe₂ with O on 6.25% of the Se sites (2.0×10²¹ cm⁻³)", "series": ["Dopants on 6.25% of the Se sites of 2H-WSe₂ (2.0×10²¹ cm⁻³)", "O on Se in 2H-WSe₂"], "host": {"name": "2H-WSe₂", "space_group": "P6_3/mmc", "conventional_vectors_ang": {"a": [3.3, 0.0, 0.0], "b": [-1.65, 2.858, 0.0], "c": [0.0, 0.0, 13.151]}, "about": "Its lattice was relaxed beforehand in our DFT code, with r²SCAN+rVV10. It's the bulk layered crystal, and not a monolayer. Where the cell has several layers, only one holds a dopant.", "conduction_edge_at": "0.54 of the way from Γ to K", "valence_edge_at": "Γ"}, "cell": {"about": "One neutral dopant in a periodic cell with the undoped lattice, so the dopants form an ordered array, all of them substitutional, with no pairs, clusters or compensating defects. It doesn't show whether so much can be dissolved, or how much of it would be active in a real sample. In particular, one neutral dopant can't form a negative DX centre by taking another's electron.", "formula": "W8Se15O", "nearest_dopants_apart_ang": 6.6, "vectors_ang": [[6.6, 0.0, 0.0], [3.3, 5.716, 0.0], [0.0, 0.0, 13.151]]}, "structure": {"method": "r²SCAN+rVV10 in VASP 6.6.1 (our patched build), on a k-mesh of 4×4×4, shifted off Γ, with our own optimiser. PBEsol first relaxed 6 starts with no symmetry in a cell of 72 atoms: the dopant on its site, with its neighbours moved out or in, with a bond broken in either of two ways, and shaken. r²SCAN+rVV10 then relaxed the lowest few there, each with the symmetry that it nearly had, and the best once more with no symmetry and a bond stretched. The lowest, and up to three others that might be lower at this concentration, were then relaxed in this cell. A form with less symmetry is taken only if it's lower by about 0.03 eV. In r²SCAN+rVV10, a dopant whose valence differs from the replaced atom's began with a moment, and unless one is given lost it, or was lower without it. A hybrid's own relaxation, which wasn't run, might trap a carrier that this leaves free.", "site": "Se site, beside 3 W", "point_group": "3m", "keeps_the_site's_symmetry": true, "dopant's_move_ang": 0.59, "bonds_ang": ["W 2.094", "W 2.094", "W 2.094"], "the_replaced_atom's_bonds_ang": ["W 2.533", "W 2.533", "W 2.533"], "atoms_near_the_dopant_ang": ["O 0.000 0.000 0.000", "W -1.566 -0.904 1.056", "W 0.000 1.809 1.056", "W 1.566 -0.904 1.056", "Se 0.000 0.000 2.841"]}, "lattice_strain": {"method": "r²SCAN+rVV10 in VASP 6.6.1 (our patched build): the doped cell's stress, less the undoped cell's and corrected for the plane waves' cutoff and the forces left on its atoms, over the host's stiffness. This is the strain that would free the cell, to first order, averaged over the dopant's orientations. It includes the free carriers' own effect. The bands below are at the undoped lattice, and the gap's further change is the undoped host's under this strain, in r²SCAN+rVV10.", "known_error": "Against measured lattices, for 17 dopants in Si, Ge, diamond, GaAs, GaSb and two oxides, the median error in the strain over the dopants' density was 0.25 Å³, or 9%, with every sign right, which passed our check. In those oxides, Nb's in SrTiO₃ was 1% too large, and Sn's in In₂O₃ 37% too small. It has no layered host.", "mean_linear_strain_percent": -0.646, "by_axis_percent": {"across c": -1.096, "along c": 0.253}, "linear_strain_over_the_dopants'_density_ang3": -3.21, "gap's_further_change_eV": 0.023}, "bands": {"method": "Each method is a self-consistent run in VASP 6.6.1 (our patched build) on the structure above, with a Gaussian smearing of 0.08 eV and no spin–orbit coupling. Our own script unfolds its orbitals by projecting them on the host's Bloch states. A doped cell's band edge is where most of the weight of the host's edge state has gone, so the dopant's own states may lie in the gap beyond it. Where the dopant splits degenerate states, an edge or valley is the mean of those that fold onto one k-point of the cell. Changes are from the same cell with no dopant, and an edge's own shift is against the mean potential at the cores of the host's atoms beyond the dopant's neighbours. A share on an atom is that of the weight within all the atoms' spheres. Carriers count as free where over half of their orbital (or 35%, if that gives a whole number of them) lies on the host's few states nearest the edge, or nearly all on its nearest dozen, and the edge itself holds some. Two filled orbitals that share one such state evenly count as one. The plane waves reach 430 eV, with the PAW files O_GW, Se_GW and W_sv. The array folds host states near the conduction edge onto each other, and the dopant's self-consistent potential mixes them. The scattering potential is the root-mean-square matrix element between those that first become nearly level, about 0.03 eV from the edge and 1.10 Å⁻¹ apart, times the cell's volume. Where a second band is nearly level at the same wavevector, the mean includes the element with it too, which may be zero by symmetry. In the Born approximation the rate of scattering between them goes as its square. It isn't a mobility, and says nothing of scattering between other states. It's left out where the dopant mixes them strongly with further levels.", "known_error": "For 11 isovalent dopants in tetrahedral hosts and In₂O₃, HSE06's change of gap, with the lattice free, always had the measured sign, and a median error of 0.02 eV, or 18% (15 to 34% in the meta-GGAs). It missed our check on the differences between one host's dopants. In our tests on F in ZnO and Al in Si, a cutoff of 620 eV with finer grids moved the meta-GGAs' change of gap, Fermi level and mass by at most 1%. For Al in 54 atoms of Si, a finer k-mesh moved HSE06's by 3%, 1% and under 1%. The array's shape matters. For 147 dopants in two shapes of cell, scaled to one concentration, r²SCAN's change of gap differed by a median of 0.012 eV (28% of it), and for one in ten by over 0.04 eV, or more than its own size.", "HSE06, a screened hybrid": {"k_mesh": "3×3×3, through Γ", "spin": "It was run without spin.", "outcome": "It gives no free carriers.", "undoped_gap_eV": 1.496, "gap_change_eV": -0.017, "conduction_edge": {"shift_eV": 0.148, "weight_kept_percent": 85, "on_the_dopant_percent": 1.1, "split_between": [{"shift_eV": -0.09, "weight_percent": 8}, {"shift_eV": 0.082, "weight_percent": 50}, {"shift_eV": 0.176, "weight_percent": 16}, {"shift_eV": 0.298, "weight_percent": 19}]}, "valence_edge": {"shift_eV": 0.165, "weight_kept_percent": 86, "on_the_dopant_percent": 6.8, "split_between": [{"shift_eV": -0.756, "weight_percent": 8}, {"shift_eV": 0.165, "weight_percent": 86}]}, "gap_between_the_cell's_filled_and_empty_bands_at_the_k_points_run_eV": 1.211, "next_valleys": [{"band": "conduction", "at": "0.25 of the way from K to H", "from_the_edge_when_undoped_eV": 0.26, "change_eV": -0.296}, {"band": "valence", "at": "K", "from_the_edge_when_undoped_eV": 0.192, "change_eV": 0.224}], "conduction_band_at_the_level_that_one_electron_for_each_dopant_would_reach": {"slope_over_the_undoped_band's": 0.82, "at_each_pair_of_k_points": [0.81, 0.82, 0.82], "with_only_the_seven_nearest_put_down_to_the_array": 0.81, "with_the_array's_own_slowing": 0.75, "weight_kept_percent": 71, "on_the_dopant_percent": 1.9, "mostly_in_its_shell": "p", "on_the_replaced_atom_when_undoped_percent": 2.3}, "scattering_potential_for_electrons_eV_ang3": 31.0, "notes": ["The cell's own gap is narrower than that between these edges, since other states lie between them."]}, "r²SCAN, a meta-GGA": {"k_mesh": "6×6×6, shifted off Γ", "spin": "It was run without spin.", "outcome": "It gives no free carriers.", "undoped_gap_eV": 1.136, "gap_change_eV": -0.04, "conduction_edge": {"shift_eV": 0.137, "weight_kept_percent": 83, "on_the_dopant_percent": 1.2, "split_between": [{"shift_eV": -0.075, "weight_percent": 9}, {"shift_eV": 0.074, "weight_percent": 48}, {"shift_eV": 0.163, "weight_percent": 16}, {"shift_eV": 0.271, "weight_percent": 19}]}, "valence_edge": {"shift_eV": 0.176, "weight_kept_percent": 85, "on_the_dopant_percent": 7.8, "split_between": [{"shift_eV": -0.684, "weight_percent": 9}, {"shift_eV": 0.176, "weight_percent": 85}]}, "gap_between_the_cell's_filled_and_empty_bands_at_the_k_points_run_eV": 0.858, "next_valleys": [{"band": "conduction", "at": "0.25 of the way from K to H", "from_the_edge_when_undoped_eV": 0.255, "change_eV": -0.267}, {"band": "valence", "at": "K", "from_the_edge_when_undoped_eV": 0.224, "change_eV": 0.229}], "conduction_band_at_the_level_that_one_electron_for_each_dopant_would_reach": {"slope_over_the_undoped_band's": 0.81, "at_each_pair_of_k_points": [0.81, 0.81, 0.81], "with_only_the_seven_nearest_put_down_to_the_array": 0.81, "with_the_array's_own_slowing": 0.74, "weight_kept_percent": 72, "on_the_dopant_percent": 2.0, "mostly_in_its_shell": "p", "on_the_replaced_atom_when_undoped_percent": 2.3}, "scattering_potential_for_electrons_eV_ang3": 28.0, "notes": ["The cell's own gap is narrower than that between these edges, since other states lie between them."]}, "TASK, a meta-GGA made for band gaps": {"k_mesh": "6×6×6, shifted off Γ", "spin": "It was run without spin.", "outcome": "It gives no free carriers.", "undoped_gap_eV": 1.395, "gap_change_eV": -0.059, "conduction_edge": {"shift_eV": 0.122, "weight_kept_percent": 89, "on_the_dopant_percent": 1.2, "split_between": [{"shift_eV": 0.066, "weight_percent": 53}, {"shift_eV": 0.122, "weight_percent": 15}, {"shift_eV": 0.274, "weight_percent": 20}]}, "valence_edge": {"shift_eV": 0.182, "weight_kept_percent": 84, "on_the_dopant_percent": 7.8, "split_between": [{"shift_eV": -0.631, "weight_percent": 10}, {"shift_eV": 0.182, "weight_percent": 84}]}, "gap_between_the_cell's_filled_and_empty_bands_at_the_k_points_run_eV": 0.96, "next_valleys": [{"band": "conduction", "at": "0.25 of the way from K to H", "from_the_edge_when_undoped_eV": 0.097, "change_eV": -0.262}, {"band": "valence", "at": "K", "from_the_edge_when_undoped_eV": 0.222, "change_eV": 0.235}], "conduction_band_at_the_level_that_one_electron_for_each_dopant_would_reach": {"slope_over_the_undoped_band's": 0.83, "at_each_pair_of_k_points": [0.83, 0.83, 0.83], "with_only_the_seven_nearest_put_down_to_the_array": 0.82, "with_the_array's_own_slowing": 0.71, "weight_kept_percent": 70, "on_the_dopant_percent": 2.2, "mostly_in_its_shell": "p", "on_the_replaced_atom_when_undoped_percent": 2.3}, "scattering_potential_for_electrons_eV_ang3": 30.0, "notes": ["The cell's own gap is narrower than that between these edges, since other states lie between them."]}, "LAK, a meta-GGA made for gaps and bonding": {"k_mesh": "6×6×6, shifted off Γ", "spin": "It was run without spin.", "outcome": "It gives no free carriers.", "undoped_gap_eV": 1.201, "gap_change_eV": -0.044, "conduction_edge": {"shift_eV": 0.128, "weight_kept_percent": 84, "on_the_dopant_percent": 1.1, "split_between": [{"shift_eV": -0.065, "weight_percent": 8}, {"shift_eV": 0.074, "weight_percent": 51}, {"shift_eV": 0.154, "weight_percent": 14}, {"shift_eV": 0.254, "weight_percent": 19}]}, "valence_edge": {"shift_eV": 0.171, "weight_kept_percent": 85, "on_the_dopant_percent": 7.5, "split_between": [{"shift_eV": -0.709, "weight_percent": 8}, {"shift_eV": 0.171, "weight_percent": 85}]}, "gap_between_the_cell's_filled_and_empty_bands_at_the_k_points_run_eV": 0.936, "next_valleys": [{"band": "conduction", "at": "0.25 of the way from K to H", "from_the_edge_when_undoped_eV": 0.263, "change_eV": -0.26}, {"band": "valence", "at": "K", "from_the_edge_when_undoped_eV": 0.222, "change_eV": 0.225}], "conduction_band_at_the_level_that_one_electron_for_each_dopant_would_reach": {"slope_over_the_undoped_band's": 0.82, "at_each_pair_of_k_points": [0.82, 0.83, 0.82], "with_only_the_seven_nearest_put_down_to_the_array": 0.82, "with_the_array's_own_slowing": 0.76, "weight_kept_percent": 72, "on_the_dopant_percent": 1.9, "mostly_in_its_shell": "p", "on_the_replaced_atom_when_undoped_percent": 2.3}, "scattering_potential_for_electrons_eV_ang3": 25.0, "notes": ["The cell's own gap is narrower than that between these edges, since other states lie between them."]}, "agreement": "The methods agree on the number of free carriers. At the undoped lattice the gap narrows in HSE06, r²SCAN, TASK and LAK."}, "run_times": ["PBEsol relaxation of a doped cell in VASP, 6 runs (72 atoms): 199 to 878 s each on 16 vCPUs (AMD EPYC, Intel Xeon).", "r²SCAN+rVV10 relaxation of a doped cell in VASP, 2 runs (72 atoms): 1,522 to 2,468 s each on 32 vCPUs (AMD EPYC, Intel Xeon).", "r²SCAN+rVV10 relaxation of a doped cell in VASP (24 atoms): 408 s on 16 vCPUs (AMD EPYC).", "r²SCAN+rVV10 stress of the doped cell in VASP (24 atoms): 705 s on 16 vCPUs (Intel Xeon).", "r²SCAN+rVV10 stress of the undoped cell in VASP (24 atoms): 241 s on 32 vCPUs (AMD EPYC).", "r²SCAN bands of the doped cell in VASP (24 atoms): 499 s on 16 vCPUs (AMD EPYC).", "r²SCAN bands of the undoped cell in VASP (24 atoms): 300 s on 16 vCPUs (Intel Xeon).", "TASK bands of the doped cell in VASP (24 atoms): 497 s on 16 vCPUs (Intel Xeon).", "TASK bands of the undoped cell in VASP (24 atoms): 340 s on 16 vCPUs (AMD EPYC).", "LAK bands of the doped cell in VASP (24 atoms): 642 s on 16 vCPUs (Intel Xeon).", "LAK bands of the undoped cell in VASP (24 atoms): 478 s on 16 vCPUs (Intel Xeon).", "HSE06 bands of the doped cell in VASP (24 atoms): 2,342 s on 32 vCPUs (AMD EPYC).", "HSE06 bands of the undoped cell in VASP (24 atoms): 1,985 s on 32 vCPUs (AMD EPYC)."]}